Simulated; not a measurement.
{"formula": "PbBi2CdO6", "space_group": "R3", "property": "phonon spectrum", "method": {"name": "harmonic phonons by finite displacements in r²SCAN", "program": "The DFT code for the forces and phonopy 4.13 for the dynamical matrices, with our own scripts for the force constants, their interpolation and the sums", "known_error": "In our tests of r²SCAN on insulators without moments, the highest optical frequency at Γ, without any longitudinal shift, was typically 1.3% from the measured one (91 crystals) and the entropy at 298 K 1.2% (62), with nine in ten within about 6 and 4%, but one soft polar mode was 30% too low. Those tests had phonopy's usual interpolation, and not this one, which hasn't been tested against measurement. It's least sure for the softest sound waves, which it can make too stiff or too soft, and so for the displacements, above all in layers, chains or molecules."}, "notes": ["The force constants are from frozen waves at 4 distinct wavevectors, on a superlattice that is at least 11 Å across.", "The LO–TO splitting is from Born charges and ε∞ found by perturbation theory with r²SCAN.", "The sums over the modes are given whether or not the crystal survives to each temperature, and leave out anharmonicity and thermal expansion.", "An instability between the calculated wavevectors could be missed, as could a weak one to a uniform strain.", "The Debye temperature is that of a Debye spectrum with the same mean frequency, and can lie far from the usual one, which rests on the sound waves.", "Wavevectors q are in the reciprocal axes of the conventional cell.", "The vibrations are calculated without spin–orbit coupling, which can shift them with such heavy atoms.", "The remaining notes are on the crystal's structure and ground state.", "The gap of an oxide of Zn, Cd, In or tetravalent Sn in r²SCAN is often half the real one."], "values": {"has_imaginary_modes": false, "highest_frequency_cm-1": 550, "optical_frequencies_at_gamma_cm-1": [78, 78, 86, 117, 117, 121, 154, 154, 166, 218, 218, 218, 249, 249, 265, 288, 288, 292, 359, 359, 399, 399, 455, 475, 475, 495, 550], "frequencies_at_zone_boundary_cm-1": {"q = (1/2, 0, 1/2)": [41, 42, 59, 62, 73, 78, 122, 124, 135, 139, 148, 170, 190, 201, 230, 251, 267, 276, 324, 325, 331, 345, 398, 421, 437, 456, 470, 489, 539, 540], "q = (0, 1/2, 1)": [44, 51, 61, 65, 69, 94, 101, 105, 116, 135, 163, 165, 177, 201, 216, 230, 244, 256, 299, 318, 343, 374, 396, 439, 457, 468, 479, 492, 518, 537], "q = (0, 0, 3/2)": [53, 53, 57, 57, 63, 67, 131, 138, 138, 143, 143, 158, 204, 204, 232, 244, 244, 261, 330, 330, 348, 348, 434, 434, 449, 449, 451, 491, 528, 539]}, "dispersion_cm-1": {"(ζ, 0, 0)": {"ζ = 0": [0, 0, 0, 78, 85, 86, 117, 121, 123, 154, 163, 166, 218, 218, 243, 249, 265, 288, 288, 292, 343, 359, 394, 399, 421, 455, 475, 495, 538, 550], "ζ = 3/4*": [35, 49, 64, 69, 71, 74, 105, 131, 134, 147, 152, 170, 197, 214, 221, 245, 260, 272, 294, 324, 343, 355, 416, 423, 439, 461, 467, 495, 522, 543], "ζ = 3/2": [44, 51, 61, 65, 69, 94, 101, 105, 116, 135, 163, 165, 177, 201, 216, 230, 244, 256, 299, 318, 343, 374, 396, 439, 457, 468, 479, 492, 518, 537]}, "(ζ, ζ, 0)": {"ζ = 0": [0, 0, 0, 78, 85, 86, 117, 121, 123, 154, 163, 166, 218, 218, 243, 249, 265, 288, 288, 292, 343, 359, 394, 399, 421, 455, 475, 495, 538, 550], "ζ = 1/3*": [48, 54, 60, 63, 75, 81, 99, 115, 137, 145, 154, 170, 185, 210, 234, 238, 256, 275, 305, 326, 332, 351, 401, 412, 447, 463, 478, 493, 531, 536], "ζ = 1/2": [44, 51, 61, 65, 69, 94, 101, 105, 116, 135, 163, 165, 177, 201, 216, 230, 244, 256, 299, 318, 343, 374, 396, 439, 457, 468, 479, 492, 518, 537]}, "(0, 0, ζ)": {"ζ = 0": [0, 0, 0, 78, 78, 87, 117, 117, 121, 154, 154, 177, 218, 218, 241, 249, 249, 270, 288, 288, 359, 359, 399, 399, 441, 475, 475, 490, 507, 550], "ζ = 3/4*": [22, 24, 48, 74, 76, 78, 122, 123, 125, 152, 154, 170, 195, 224, 237, 243, 265, 267, 288, 311, 353, 360, 409, 413, 446, 462, 471, 491, 514, 548], "ζ = 3/2": [53, 53, 57, 57, 63, 67, 131, 138, 138, 143, 143, 158, 204, 204, 232, 244, 244, 261, 330, 330, 348, 348, 434, 434, 449, 449, 451, 491, 528, 539]}}, "density_of_states": {"bin_width_cm-1": 40, "percent_of_modes": [2, 16, 8, 10, 7, 8, 8, 5, 8, 3, 6, 9, 4, 6]}, "mean_frequency_cm-1": 256, "mean_frequency_by_element_cm-1": {"Pb": 133, "Bi": 98, "Cd": 128, "O": 350}, "debye_temperature_of_the_mean_frequency_K": 491, "widest_gap_cm-1": 14, "branch_groups": [{"branches": 22, "range_cm-1": [0, 374], "kinetic_energy_percent": {"O": 47, "Bi": 27, "Cd": 13, "Pb": 13}}, {"branches": 5, "range_cm-1": [388, 481], "kinetic_energy_percent": {"O": 97}}, {"branches": 1, "range_cm-1": [489, 498], "kinetic_energy_percent": {"O": 97}}, {"branches": 2, "range_cm-1": [507, 550], "kinetic_energy_percent": {"O": 97}}], "zero_point_energy_meV_per_atom": 47.6, "vibrational_free_energy_meV_per_atom": {"50 K": 47, "100 K": 44, "200 K": 28, "298 K": 4, "600 K": -111, "1000 K": -320}, "vibrational_entropy_J_per_K_mol_atoms": {"50 K": 3.6, "100 K": 9.5, "200 K": 19.9, "298 K": 27.8, "600 K": 43.8, "1000 K": 56.2}, "isochoric_heat_capacity_J_per_K_mol_atoms": {"50 K": 5.8, "100 K": 11.5, "200 K": 18.4, "298 K": 21.4, "600 K": 23.9, "1000 K": 24.6}, "isochoric_specific_heat_at_298_K_J_per_g_K": 0.256, "mean_on_site_force_constant_N_per_m": {"Pb": 314, "Bi": 172, "Cd": 135, "O": 129}, "rms_displacement_along_one_axis_at_298_K_Å": {"Pb": 0.084, "Bi": 0.096, "Cd": 0.096, "O": 0.106}, "rms_displacement_along_one_axis_at_0_K_Å": {"Pb": 0.03, "Bi": 0.033, "Cd": 0.038, "O": 0.061}, "rms_displacement_by_axis_at_298_K_Å": {"Pb": {"c": 0.089, "perpendicular to c": 0.082}, "Bi": {"c": 0.094, "perpendicular to c": 0.098}, "Cd": {"c": 0.1, "perpendicular to c": 0.093}, "O": {"c": 0.106, "perpendicular to c": 0.106}}}, "structure": {"cell": {"a": 5.972, "c": 14.832}, "sites": [["Pb", "3a", 0, 0, 0], ["Bi", "3a", 0, 0, 0.214], ["Bi", "3a", 0, 0, 0.7139], ["Cd", "3a", 0, 0, 0.4908], ["O", "9b", 0.0293, 0.749, 0.1082], ["O", "9b", 0.0301, 0.4177, 0.276]], "relaxed_in": "r²SCAN", "starting_structure": "a calculated one from the Alexandria database"}, "ground_state": {"method": "r²SCAN", "program": "dft", "energy_above_hull_meV_per_atom": 23, "magnetic_order": "none"}, "notes_on_the_results": {"notes": ["For the interpolation, each force constant, apart from the dipoles' part, which is summed by Ewald's method, is shared among its pair's periodic images, with weights that fall as the seventh power of their distance, and the shares are then adjusted to meet Born and Huang's conditions of rotational invariance and zero stress. That leaves the modes at the superlattice's own wavevectors as they were calculated.", "The optical frequencies at Γ are without the shift of the longitudinal modes, which takes none above the highest.", "The zone's boundary is listed only where a wave doubles the cell. The softest mode there has 57% of its kinetic energy on Bi, 21% on Pb, 12% on O and 10% on Cd.", "The dispersion's lines are in the reciprocal axes of the conventional cell, and run from Γ up to the wave that doubles the primitive cell. A point with * is interpolated, which is least sure for the lowest branches, and can make a real mode imaginary, or an imaginary one real. At ζ = 0 the longitudinal modes have their shift for that direction."]}, "run_times": {"this_property": ["r²SCAN single point (10 atoms, 6×6×6 k-mesh): 51 s on 4 vCPUs (Intel Xeon).", "r²SCAN single point, 92 runs: from 7 s (10 atoms, 6×6×6 k-mesh) to 74 s (20 atoms, 108 k-points) on 16 vCPUs, summing to 35 min.", "r²SCAN DFPT permittivity and Born charges with their ground state (10 atoms, 98 k-points, further k-points of its own for the field's response): 12 s on 16 vCPUs (Intel Xeon).", "phonopy, phonon spectrum and thermal properties from given force constants (10 atoms): 7 s on 4 vCPUs (AMD EPYC).", "phonopy, phonon spectrum and thermal properties from given force constants (10 atoms): 38 s on 1 vCPU (Intel Xeon).", "phonopy, phonon density of states from given force constants (10 atoms): 17 s on 1 vCPU (Intel Xeon).", "phonopy, phonon dispersion from given force constants (10 atoms): 1 s on 1 vCPU (Intel Xeon).", "Together these used 9.3 vCPU-hours."]}}